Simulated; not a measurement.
{"formula": "PbCu6O2(SeO3)2Cl5", "space_group": "C2/m", "property": "altermagnetism and spin splitting", "method": {"name": "r²SCAN+U+rVV10 (U = 3 eV on Cu)", "program": "dft", "known_error": "Its classing of a given order agreed with a second analysis for all 137 antiferromagnets in our tests, so it is as sure as the calculated order and structure."}, "notes": ["In the calculated order, spins are parallel out to 3.01 Å, and opposed in all of the Cu4–Cu6 pairs at 3.05 Å and in none of the Cu6–Cu6 pairs at 3.08 Å. An element's sites are numbered as they come in the structure. The real crystal's pattern can be another.", "The values leave out spin–orbit coupling.", "The remaining notes are on the crystal's structure and ground state.", "In our tests on ten oxides and oxychlorides of divalent Cu, the gap in r²SCAN with a U missed measured ones by 0.4 eV on average, and was from 1.0 too narrow to 0.4 too wide.", "r²SCAN+U+rVV10 can choose the wrong magnetic order, or give one to a crystal that really has none.", "Where Cu is beyond divalent, the gap and the moments can be false: r²SCAN with a U gave both to LaCuO₃, whose films are paramagnetic metals (Wang et al., arXiv:2504.07369, 2025)."], "values": {"is_altermagnet": false, "largest_spin_moment_within_a_sphere_μB": 0.69, "best_other_order_less_best_altermagnet_meV_per_magnetic_atom": -6.2}, "structure": {"cell": {"a": 18.312, "b": 6.056, "c": 15.375, "beta": 119.27}, "sites": [["Pb", "4i", 0.207, 0, 0.3611], ["Cu", "2a", 0, 0, 0], ["Cu", "2d", 0, 0.5, 0.5], ["Cu", "4i", 0.0683, 0, 0.4655], ["Cu", "4i", 0.3482, 0, 0.1636], ["Cu", "4i", 0.4389, 0, 0.0444], ["Cu", "8j", 0.0134, 0.2458, 0.2565], ["Se", "4i", 0.1305, 0, 0.7091], ["Se", "4i", 0.3556, 0, 0.7996], ["Cl", "4i", 0.0632, 0, 0.917], ["Cl", "4i", 0.2124, 0, 0.5598], ["Cl", "4i", 0.2339, 0, 0.1806], ["Cl", "4i", 0.3001, 0, 0.9912], ["Cl", "4i", 0.4138, 0, 0.5543], ["O", "4i", 0.0546, 0, 0.5841], ["O", "4i", 0.0692, 0, 0.3425], ["O", "4i", 0.4395, 0, 0.918], ["O", "4i", 0.4588, 0, 0.1772], ["O", "8j", 0.0951, 0.2199, 0.7454], ["O", "8j", 0.1179, 0.2836, 0.2503]], "relaxed_in": "r²SCAN+U+rVV10 (U = 3 eV on Cu)", "starting_structure": "a measured one from the Crystallography Open Database"}, "ground_state": {"method": "r²SCAN+U+rVV10", "program": "dft", "energy_above_hull_meV_per_atom": 13, "magnetic_order": "antiferromagnetic"}, "notes_on_the_results": {"notes": ["It isn't an altermagnet, since an inversion takes one spin's atoms to the other's, which makes the two spins' bands the same at every k-point. Of the orders that were searched, the best altermagnet lies 6.2 meV per magnetic atom higher. That compares the best order of each sort on the structure and k-points of the search's rougher runs, and so leaves out what each gains by relaxing."]}}